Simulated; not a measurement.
{"formula": "CuCrHfS4", "space_group": "Cm", "property": "magnetocrystalline anisotropy and orbital moments", "method": {"name": "r²SCAN with spin–orbit coupling, in the projected form, by second variation", "program": "dft", "known_error": "On insulators with first-row d³ or high-spin d⁵ ions in our tests, it missed the measured anisotropy by up to 0.35 meV per magnetic atom. On eight of those in the DFT code, second variation missed by up to 0.13 meV, which was half of that crystal's measured value, and gave the wrong sign for one with a tiny anisotropy. r²SCAN has no unique form for spins that can tilt. On 60 random magnets with small cells, in the DFT code but with older PAW data and coarser k-meshes, the spin–orbit part in its multicollinear form, which we trust less, differed from the projected form's by a median of 21%, and had the other sign for 6. In the projected form, second variation came within 10% of self-consistent runs for 56 of the 58 of those that had both."}, "notes": ["With so heavy an element, second variation can be a third off a self-consistent result.", "The anisotropy is for 0 K, and includes the dipolar energy. We haven't tested the orbital moments against measurements.", "An element's sites are numbered as they come in the structure.", "The remaining notes are on the crystal's structure and ground state.", "r²SCAN can choose the wrong magnetic order, or give one to a crystal that really has none."], "caution": "Some of these results are doubtful; see the notes after them.", "values": {"anisotropy_constant_MJ_per_m3": 0.012, "anisotropy_energy_meV_per_magnetic_atom": 0.011, "easy_axis": "b", "hard_axis": "[1 0 0.54]", "direction_is_clear_of_the_known_error": false, "orbital_moments_μB": {"spins along b": {"Cu": 0.001, "Cr": -0.018}, "spins along [−0.06 0 1]": {"Cu": 0.003, "Cr": -0.019}}}, "structure": {"cell": {"a": 12.552, "b": 3.58, "c": 6.156, "beta": 98.79}, "sites": [["Cu", "2a", 0, 0, 0], ["Cr", "2a", 0.2176, 0, 0.0652], ["Hf", "2a", 0.712, 0, 0.5598], ["S", "2a", 0.0974, 0, 0.7065], ["S", "2a", 0.3253, 0, 0.4252], ["S", "2a", 0.5968, 0, 0.1838], ["S", "2a", 0.8229, 0, 0.9456]], "relaxed_in": "r²SCAN", "starting_structure": "a calculated one from the Alexandria database"}, "ground_state": {"method": "r²SCAN", "program": "dft", "energy_above_hull_meV_per_atom": 53, "magnetic_order": "antiferromagnetic"}, "notes_on_the_results": {"notes": ["In the calculated order, spins are parallel out to 3.58 Å, and opposed in all of the Cr–Cr pairs at 6.16 Å and in all at 6.53 Å. The real crystal's pattern can be another.", "Spin–orbit coupling is added to the collinear state by second variation. In r²SCAN the spin moments within atomic spheres are Cr ±2.72, S4 ±0.04 μB. Without spin–orbit coupling, and on a rough k-mesh, the gap is about 1.0 eV.", "The easiest direction comes out as b. Spins along [−0.06 0 1] cost 0.0106 meV per magnetic atom more, and along [1 0 0.54], the hardest, 0.0880. The barrier between the first two is K = 0.0124 MJ/m³. K is less than semilocal functionals usually miss by in an insulator, so which direction is easier isn't settled.", "In meV per magnetic atom, the energy along [−0.06 0 1] less that along b is made of −0.0267 from spin–orbit coupling in second variation and +0.0373 from the dipolar fields between the atoms (without a sample's shape). Half the change in each element's spin–orbit energy is Cu +0.0021, Cr −0.0157, Hf −0.0097, S −0.0042. That splits what two elements cause together equally between them, and would add up to the first part if second order were exact.", "Orbital moments are means over a site's atoms, projected on orthogonalised (Löwdin) atomic orbitals, in second variation, and positive where parallel to the atom's spin.", "The dipolar part is summed over the spin density of the run without spin–orbit coupling. It leaves out each atom's field on itself, taking an atom to be all the points that lie nearest to it. With touching spheres as the atoms, it would be +0.0368 meV per magnetic atom, in place of +0.0373.", "In its projected form, r²SCAN sees the spin density only along the direction that is being tested, so a tilt of the spins away from that direction has no exchange field.", "The finest k-mesh has 480 points, with a smearing of 0.05 eV. The directions are compared by their free energies at that smearing. The PAW data and the cutoff, of 528 eV, are the defaults of the DFT code.", "The remaining notes are on the crystal's structure and ground state.", "The crystal lies 53 meV per atom above another structure of this formula, one from the Materials Project in space group Imma.", "Without a U, the gap in r²SCAN of a compound with moments on an open d shell can be several times too narrow."]}, "run_times": {"this_property": ["r²SCAN single point, 2 runs (14 atoms, spin-polarised): 46 s (48 k-points) and 48 s (60 k-points) on 4 vCPUs (Intel Xeon).", "NumPy and SciPy, dipolar sum over the spin density: 14 s on 4 vCPUs (Intel Xeon).", "r²SCAN single point with force-theorem magnetic anisotropy, continued from the converged state, 2 runs (14 atoms, 60 k-points, spin-polarised): 3.0 min and 12 min (480-point k-mesh for the non-self-consistent bands) on 4 vCPUs (Intel Xeon).", "Together these used 69 vCPU-minutes."]}}